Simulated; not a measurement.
{"formula": "NaOsO3", "space_group": "Pnma", "property": "the elastic constants, and the bulk, shear and Young's moduli", "method": {"name": "small strains, starting from the crystal as relaxed in SCAN", "program": "VASP 6.6.1", "run_in": "SCAN", "as_run": ["VASP strained the relaxed crystal, in SCAN."], "in_general": "The cell is strained slightly along each independent direction, its atoms are relaxed, and the elastic constants are read from the stresses, in the ground state's own method and magnetic order. The moduli are Hill's means for a dense polycrystal at 0 K. They say how a perfect crystal gives at first, and nothing of when it yields or breaks. Our DFT code, VASP or ABINIT gives the forces and stresses, and our own scripts fit the constants to them. Outside our DFT code they also relax the atoms, and they correct VASP's stress for its cutoff."}, "notes": ["VASP strained the relaxed crystal, in SCAN."], "values": {"bulk_modulus_in_GPa": 177, "shear_modulus_in_GPa": 101, "Young's_modulus_in_GPa": 254}, "structure": {"cell": {"a": 5.354, "b": 7.53, "c": 5.289}, "sites": [["Na", "4c", 0.0413, 0.25, 0.4901], ["Os", "4a", 0, 0, 0], ["O", "4c", 0.4862, 0.25, 0.5835], ["O", "8d", 0.2074, 0.5424, 0.7057]], "relaxed_in": "SCAN", "starting_structure": "a calculated one from the Materials Project"}, "notes_on_the_results": {"notes": ["Elastic constants in GPa (atoms relaxed under strains of about 1%, x along a and y in the plane of a and b): C₁₁ = 310, C₁₂ = 83.5, C₁₃ = 158, C₂₂ = 391, C₂₃ = 66.8, C₃₃ = 276, C₄₄ = 74.1, C₅₅ = 160, C₆₆ = 81.6.", "A polycrystal, by Hill's mean: bulk modulus 177 GPa, shear modulus 101 GPa, Young's modulus 254 GPa, Poisson's ratio 0.26."]}, "run_times": {"this_calculation": ["The learned potential PET-OMat, finite-difference Hessian to precondition DFT's relaxation, 7 runs (20 atoms): 11 to 12 s each on 4 vCPUs (AMD EPYC), summing to 81 s.", "VASP, SCAN relaxation in a fixed cell for the elastic constants, 7 runs (20 atoms, 240 k-points, spin-polarised): from 19 min (4 steps) to 1.9 h (17 steps) on 32 vCPUs (AMD EPYC), summing to 7.2 h.", "VASP, SCAN single point for the elastic constants (20 atoms, 240 k-points, spin-polarised): 15 min on 16 vCPUs (AMD EPYC).", "Together these used 236 vCPU-hours."]}}